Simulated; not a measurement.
{"formula": "Cs2TlAsF6", "space_group": "Fm-3m", "property": "electric field gradients and quadrupole couplings", "method": {"name": "r²SCAN", "program": "dft", "known_error": "In our tests on 74 crystals, 83 quadrupole couplings of various elements lay typically 10% from the measured ones, and within 25% four times in five, though small ones can be far off."}, "notes": ["The gradients are for atoms at rest. Vzz is the tensor's principal value of largest size.", "Spin–orbit coupling is left out, which can move the gradients at and beside Tl. In our tests it moved some heavy elements' by next to nothing, and Bi's in Bi₂Se₃ by over half.", "The remaining notes are on the crystal's structure and ground state.", "Without spin–orbit coupling, the gap in r²SCAN of a halide of Tl or Pb is typically about 10% too narrow.", "With spin–orbit coupling a gap in r²SCAN is usually too narrow, so it needn't be nearer the real one than the gap without."], "structure": {"cell": {"a": 9.413}, "sites": [["Cs", "8c", 0.25, 0.25, 0.25], ["Tl", "4a", 0, 0, 0], ["As", "4b", 0.5, 0.5, 0.5], ["F", "24e", 0.2817, 0, 0]], "relaxed_in": "r²SCAN", "starting_structure": "a calculated one from the Materials Project"}, "values": {"sites": {"Cs": {"Vzz_1e21_V_per_m2": 0.0}, "Tl": {"Vzz_1e21_V_per_m2": 0.0}, "As": {"Vzz_1e21_V_per_m2": 0.0}, "F": {"Vzz_1e21_V_per_m2": 7.99, "asymmetry": 0.0, "Vzz_axis": "along ⟨100⟩ (towards a neighbouring As)"}}}, "ground_state": {"method": "r²SCAN", "program": "dft", "energy_above_hull_meV_per_atom": 74, "magnetic_order": "none"}, "notes_on_the_results": {"notes": ["Among the atoms of F, Vzz lies along 3 different directions.", "By Löwdin's projections, F's p orbital along the axis of Vzz holds 1.76 electrons, and the two across it 1.91 each on average. These counts move charge from anions to cations, so they compare only between sites with like neighbours, and to about 0.03 electron. In our tests an imbalance of under 0.2 electron followed the gradient poorly."]}, "run_times": {"this_property": ["r²SCAN single point with electric field gradients (10 atoms, 6×6×6 k-mesh): 9 s on 4 vCPUs (Intel Xeon).", "r²SCAN single point (10 atoms, 6×6×6 k-mesh): 11 s on 4 vCPUs (Intel Xeon).", "Together these used 80 vCPU-seconds."]}}